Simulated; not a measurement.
{"formula": "NiZrTeO6", "space_group": "P-31c", "property": "magnetic ground state among collinear orders", "method": {"name": "r²SCAN+U (U = 2.4 eV on Ni)", "program": "dft", "known_error": "On oxides and halides with a U in our tests, it told rightly whether a magnet has a net moment or is an antiferromagnet in 158 of 184, missed measured ordered moments by 0.3 μB on average, and gave an order to 10 of 11 that really have none. Its competing phases and elements may have used any of our builds. Put on one zero, their energies agreed within 0.13 meV per atom in nine of ten, but about one magnetic run in fifty ended in another state."}, "notes": ["The moments are spins alone, and a site's is that within a sphere whose radius is about 0.4 of its atom's shortest bond.", "The values with spin–orbit coupling rest on a further run, with no atom moved and the spins started along c. All the others leave it out.", "In our tests on oxides of divalent Mn or Ni, the gap in r²SCAN with a U was mostly too narrow, by up to 1.8 eV."], "caution": "Some of these results are doubtful; see the notes after them.", "values": {"magnetic_order": "antiferromagnetic", "kind_of_order_is_decided_in_this_method": true, "net_moment_μB_per_formula_unit": 0.0, "site_moments_μB": {"Ni": [1.76, -1.76]}, "with_spin_orbit": {"sizes_of_spin_moments_μB": {"Ni": 1.76}}, "without_it_on_the_same_k_points": {"sizes_of_spin_moments_μB": {"Ni": 1.76}}, "list_of_orders": [{"order": "the ground state's order (spins opposed in all of the Ni–Ni pairs at 4.39 Å and none at 5.27 Å)", "energy_meV_per_magnetic_atom": -3.8}, {"order": "spins opposed in none of the Ni–Ni pairs at 4.39 Å and 2/3 at 5.27 Å", "energy_meV_per_magnetic_atom": -2.7}, {"order": "spins opposed in half of the Ni–Ni pairs at 4.39 Å and 2/3 at 5.27 Å", "energy_meV_per_magnetic_atom": -2.0}, {"order": "spins opposed in half of the Ni–Ni pairs at 4.39 Å and none at 5.27 Å", "energy_meV_per_magnetic_atom": -1.9}, {"order": "parallel spins", "energy_meV_per_magnetic_atom": 0}]}, "structure": {"cell": {"a": 5.272, "c": 8.773}, "sites": [["Ni", "2b", 0, 0, 0], ["Zr", "2c", "1/3", "2/3", 0.25], ["Te", "2d", "2/3", "1/3", 0.25], ["O", "12i", 0.0247, 0.36, 0.6303]], "relaxed_in": "r²SCAN+U (U = 2.4 eV on Ni)", "starting_structure": "a calculated one from the Alexandria database"}, "ground_state": {"method": "r²SCAN+U", "program": "dft", "energy_above_hull_meV_per_atom": 141}, "notes_on_the_results": {"notes": ["By their coarse meshes of k-points, the list's energies can be several meV off.", "Spins are opposed in all of the Ni–Ni pairs at 4.39 Å and in none at 5.27 Å. The spins form alternating (001) layers, 4.4 Å apart.", "This is the lowest state found from eight collinear starts. The list's distances and energies, per Ni, are from rougher runs with fewer k-points, on the structure relaxed from parallel spins. With the full k-points, and relaxed only where that promised a gain, this state lies 3.8 meV per Ni below parallel spins. Relaxing this order promised next to no gain, so its structure is the one to which the parallel start relaxed. The list leaves out further states, from −1.4 up."]}}